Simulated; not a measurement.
{"formula": "TaV2", "space_group": "Fd-3m", "property": "pair of antisites", "of": {"defect": "Ta and V on each other's sites", "charge": 0}, "method": {"name": "r²SCAN supercell, relaxed in a fixed cell", "program": "dft", "known_error": "It wasn't checked against measurement; in seven tests a larger cell changed it by up to 0.34 eV, and may change it by more where the two atoms aren't neighbours or leave their sites."}, "notes": ["Two nearby atoms of unlike elements, from among Ta and V, were exchanged in a supercell of 48 atoms that repeats every 10.0 Å, and all atoms were relaxed in the fixed cell.", "The values leave out spin–orbit coupling.", "The remaining notes are on the crystal's structure and ground state.", "A real form can lie above another if it is made at high pressure or temperature. DFT can also misrank two forms, as r²SCAN puts rutile above anatase, and hcp Co above bcc."], "values": {"energy_to_exchange_two_nearby_atoms_eV": 1.18}, "structure": {"origin_choice": 2, "cell": {"a": 7.099}, "sites": [["Ta", "8a", 0.125, 0.125, 0.125], ["V", "16d", 0.5, 0.5, 0.5]], "relaxed_in": "r²SCAN", "starting_structure": "a measured one from the Crystallography Open Database"}, "ground_state": {"method": "r²SCAN", "program": "dft", "energy_above_hull_meV_per_atom": 15, "magnetic_order": "none"}, "notes_on_the_results": {"notes": ["The pair is Ta–V (2.94 Å), whose exchange takes 1.18 eV.", "The mean distance to the atoms that were nearest to each site goes from 2.98 to 2.96 Å with V on Ta's site (5 Ta and 11 V, which end at 2.88 to 3.10 Å) and from 2.51 to 2.57 Å with Ta on V's site (6 V).", "A learned potential (PET-OMat) gave DFT its first guess, and found no other low minimum by pushing the atoms around this pair, leaving aside any in which it goes back.", "The remaining notes are on the crystal's structure and ground state.", "The crystal lies 15 meV per atom above another structure of this formula, one built by analogy in space group P6_3/mmc."]}, "run_times": {"this_property": ["The learned potential PET-OMat, relaxations of a supercell with an antisite pair (48 atoms, 1 defect position): 24 s on 16 vCPUs (AMD EPYC).", "r²SCAN relaxation in a fixed cell, 2 runs (48 atoms, 3×3×3 k-mesh, 4 steps): 46 to 48 s each on 16 vCPUs (AMD EPYC).", "r²SCAN single point, 3 runs (48 atoms): from 2.8 min (3×3×3 k-mesh, spin-polarised) to 7.7 min (6×6×6 k-mesh) on 16 vCPUs (AMD EPYC), summing to 14 min.", "r²SCAN single point, 2 runs (6 atoms): 5 s (6×6×6 k-mesh) and 8 s (12×12×12 k-mesh) on 4 vCPUs (AMD EPYC).", "Together these used 4.2 vCPU-hours.", "Its runs, timed or not, include those on the perfect crystal."]}}